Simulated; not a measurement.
{"formula": "MnTe", "space_group": "Pnma", "property": "electric field gradients and quadrupole couplings", "method": {"name": "r²SCAN+rVV10", "program": "dft", "known_error": "In our tests on 74 crystals, none a known magnet or with a U, 83 quadrupole couplings lay typically 10% from the measured ones, but small ones can be far off, and in four salts with nearly degenerate d orbitals Fe's Mössbauer splittings were mostly 1.6 to 3 times too large."}, "notes": ["The gradients are for atoms at rest. Vzz is the tensor's principal value of largest size. A coupling is the size of eQVzz/h, for the isotope's tabulated quadrupole moment Q (Stone, IAEA, INDC(NDS)-0833, 2021).", "Spin–orbit coupling is left out, which can move the gradients at and beside Te. In our tests it moved some heavy elements' by next to nothing, and Bi's in Bi₂Se₃ by over half.", "The gradients are those of the magnetic state, whose order, uneven filling of the orbitals or slight distortion can give a site a gradient or an asymmetry that the structure's symmetry forbids. Where it makes a site's atoms differ, the largest is given. An NQR line leaves out the hyperfine field of that order, which would split it.", "The remaining notes are on the crystal's structure and ground state.", "Without a U, the gap in r²SCAN+rVV10 of a compound with moments on an open d shell can be several times too narrow.", "With spin–orbit coupling a gap in r²SCAN+rVV10 is usually too narrow, so it needn't be nearer the real one than the gap without.", "r²SCAN+rVV10 can choose the wrong magnetic order, or give one to a crystal that really has none."], "caution": "The crystal's structure or ground state is in some doubt; see the notes after the results.", "structure": {"cell": {"a": 7.043, "b": 4.513, "c": 7.493}, "sites": [["Mn", "4c", 0.1231, 0.25, 0.0955], ["Te", "4c", 0.2387, 0.25, 0.4426]], "relaxed_in": "r²SCAN+rVV10", "starting_structure": "a calculated one from the Materials Project"}, "values": {"sites": {"Mn": {"Vzz_1e21_V_per_m2": 1.46, "asymmetry": 0.71, "Vzz_axis": "at 58° to its shortest bond (to Te)", "isotope": "55Mn", "quadrupole_coupling_size_MHz": 11.6, "highest_NQR_line_MHz": 3.23}, "Te": {"Vzz_1e21_V_per_m2": -6.74, "asymmetry": 0.65}}}, "ground_state": {"method": "r²SCAN+rVV10", "program": "dft", "energy_above_hull_meV_per_atom": 45, "magnetic_order": "antiferromagnetic"}, "notes_on_the_results": {"notes": ["By Löwdin's projections, Mn's d orbitals hold 5.42 electrons, and dxy + dx²−y² − (dxz + dyz)/2 − dz² is +0.05, with z along the axis of Vzz. These counts move charge from anions to cations, so they compare only between sites with like neighbours, and to about 0.03 electron. A positive imbalance makes Vzz more positive, but uneven p orbitals, which aren't counted, often outweigh it.", "The remaining notes are on the crystal's structure and ground state.", "The crystal's relaxation moved far from the starting structure.", "The crystal's relaxation began in space group P2_1/m with 8 atoms in the primitive cell, and ended within 0.03 Å of the higher symmetry of space group Pnma.", "The crystal lies 45 meV per atom above another structure of this formula, one from our own calculations in space group P4/nmm.", "Another structure of this formula, a measured one (COD 1537607) in space group P6_3/mmc, lies 33 meV per atom below the crystal."]}, "run_times": {"this_property": ["r²SCAN+rVV10 single point with electric field gradients (8 atoms, 168 k-points, spin-polarised): 23 s on 16 vCPUs (AMD EPYC).", "r²SCAN+rVV10 single point (8 atoms, 168 k-points, spin-polarised): 48 s on 16 vCPUs (Intel Xeon).", "Together these used 19 vCPU-minutes."]}}